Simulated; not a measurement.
{"formula": "Cs3GdF6", "space_group": "I4/m", "property": "refractive index and optical absorption", "method": {"name": "r²SCAN by independent particles, moved to HSE06's gap, without excitons, local fields, phonons or spin–orbit coupling", "program": "dft", "known_error": "We have no test on magnets, and in our tests on 54 other crystals with direct gaps over 1.2 eV, it missed the refractive index measured below the gap by 3% on average."}, "notes": ["In a magnet one shift for all transitions is crude, and those within an ion's own shell, which colour many such crystals, are missing. r²SCAN misplaces the f levels of Gd, so the transitions from or to them are unreliable.", "The onsets rest on HSE06's gap, which is too narrow in such halides, and leave out excitons, which lower a real edge and so take back part of that error. In our tests on five, that gap lay from 1.5 eV under the measured edge of absorption to 0.3 above it.", "The remaining notes are on the crystal's structure and ground state.", "The gap of a halide in r²SCAN is typically 25 to 35% too narrow, by our tests.", "r²SCAN can choose the wrong magnetic order, or give one to a crystal that really has none."], "caution": "The crystal's structure or ground state is in some doubt; see the notes after the results.", "values": {"refractive_index_at_long_wavelengths": 1.47, "electronic_permittivity": 2.17, "refractive_index_at_589_nm": 1.48, "birefringence_at_long_wavelengths": 0.004, "birefringence_at_589_nm": 0.004, "abbe_number": 87, "onset_of_direct_absorption_at_1_per_μm_eV": 8.66, "onset_above_band_gap_eV": 0.91, "onset_of_direct_absorption_at_10_per_μm_eV": 9.14, "direct_absorption_at_589_nm_per_μm": 0, "efficiency_of_an_ideal_solar_cell_0.5_μm_thick_by_direct_absorption_percent": 0.0}, "structure": {"cell": {"a": 6.878, "c": 10.176}, "sites": [["Cs", "2a", 0, 0, 0], ["Cs", "4d", 0, 0.5, 0.25], ["Gd", "2b", 0, 0, 0.5], ["F", "4e", 0, 0, 0.2815], ["F", "8h", 0.2051, 0.3696, 0]], "relaxed_in": "r²SCAN", "starting_structure": "a calculated one from the Alexandria database"}, "ground_state": {"method": "r²SCAN", "program": "dft", "energy_above_hull_meV_per_atom": 9, "magnetic_order": "ferromagnetic", "kind_of_order_is_decided_in_this_method": false}, "notes_on_the_results": {"notes": ["Every transition is moved up by 1.72 eV, which makes the least direct gap 7.79 eV, as in HSE06. The band gap in HSE06 is 7.74 eV, and without phonons nothing is absorbed between the two.", "The transition across r²SCAN's least direct gap, at Γ, is allowed: its Kane energy 2|p|²/m is 1.06 eV, as a mean over polarisations (0.87 across c and 1.4 along c). That is summed over the 3 transitions within about 0.03 eV of the lowest.", "Direct absorption that is under 1 per μm, but can still matter in a thick piece, begins at the least direct gap of 7.79 eV.", "Some polarisation reaches 1 per μm at 8.20 eV, and at 8.81 eV all of them do, a spread of 0.61 eV. By axis, it is first reached at 8.81 eV across c and 8.20 eV along c.", "Up to 15 eV, the mean ε₂, smoothed by 0.1 eV, has peaks of 1.5 at 10.3 eV and 2.2 at 11.3 eV.", "The remaining notes are on the crystal's structure and ground state.", "Another structure of this formula, one built by analogy in space group P2_1/c, lies 7 meV per atom below the crystal.", "The magnetic order is undecided, since the lowest states are too close to rank with confidence.", "The gap depends on the order: in r²SCAN and on the same k-points, another state, with opposed spins and no net moment, has a gap that is 0.06 eV wider."]}, "run_times": {"this_property": ["HSE06 single point with band energies, 2 runs (10 atoms, 3×3×3 k-mesh, spin-polarised): 10 s (bands at 1 k-point) and 22 s (bands at 4 k-points) on 16 vCPUs.", "r²SCAN single point with independent-particle optics (10 atoms, 6×6×6 k-mesh, 108 bands, k·p interpolation between the k-points, spin-polarised): 22 s on 16 vCPUs (AMD EPYC).", "r²SCAN single point with independent-particle optics (10 atoms, 6×6×6 k-mesh, 1 k-point for the optics, 41 empty bands, spin-polarised): 17 s on 16 vCPUs (AMD EPYC).", "Together these used 19 vCPU-minutes."]}}